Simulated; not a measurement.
{"formula": "La2ScTiO6", "space_group": "P2_1/c", "property": "a calculation that gave no result", "of": {"calculation": "magnetocrystalline anisotropy", "settings": {"functional": "r2SCAN", "self-consistent": false}}, "method": {"name": "magnetocrystalline anisotropy, for the crystal as relaxed in r²SCAN+U (U = 1.4 eV on Ti)", "program": "dft"}, "notes": ["The remaining notes are on the crystal's structure and ground state.", "r²SCAN+U can choose the wrong magnetic order, or give one to a crystal that really has none.", "A U can give moments to a compound with one d electron that really has none, as it does the metal SrVO₃, and VO₂, whose ions really pair."], "caution": "The crystal's structure or ground state is in some doubt; see the notes after the results.", "structure": {"cell": {"a": 5.665, "b": 5.725, "c": 9.752, "beta": 124.97}, "sites": [["La", "4e", 0.2623, 0.0487, 0.7521], ["Sc", "2a", 0, 0, 0], ["Ti", "2d", 0.5, 0, 0.5], ["O", "4e", 0.162, 0.0199, 0.2539], ["O", "4e", 0.2524, 0.7006, 0.045], ["O", "4e", 0.3456, 0.2062, 0.0509]], "relaxed_in": "r²SCAN+U (U = 1.4 eV on Ti)", "starting_structure": "a calculated one from the Alexandria database"}, "ground_state": {"method": "r²SCAN+U", "program": "dft", "energy_above_hull_meV_per_atom": 3, "magnetic_order": "ferromagnetic", "kind_of_order_is_decided_in_this_method": false}, "notes_on_the_results": {"notes": ["The anisotropy is not settled, since second variation couldn't be solved, and self-consistent runs alone aren't made for an order of so low a symmetry. The finest k-mesh has 60 points, with a smearing of 0.05 eV.", "The remaining notes are on the crystal's structure and ground state.", "The magnetic order is undecided, since the lowest states are too close to rank with confidence.", "The gap depends on the order: in r²SCAN+U and on the same k-points, another state, with opposed spins and no net moment, has a gap that is 0.15 eV wider."]}, "run_times": {"this_calculation": ["r²SCAN single point with force-theorem magnetic anisotropy, stopped by an error (20 atoms, 36 k-points, spin-polarised): 38 s on 16 vCPUs (AMD EPYC).", "r²SCAN single point (20 atoms, 36 k-points, spin-polarised): 47 s on 4 vCPUs (AMD EPYC).", "r²SCAN single point (20 atoms, 60 k-points, spin-polarised): 20 s on 16 vCPUs (AMD EPYC).", "pymatgen, Ewald sums of magnetic dipoles: 1 s on 4 vCPUs (Intel Xeon).", "Together these used 19 vCPU-minutes."]}}